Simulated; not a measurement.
{"property": "adsorption energy beyond DFT", "adsorbate": "N", "adsorbate_name": "nitrogen atom", "adsorbate_formula": "N", "surface": "bare NiSi(010), in the setting Pnma, whose b is the shortest axis", "series": ["Adsorption of single atoms on bare NiSi(010), in the setting Pnma, whose b is the shortest axis, changing the element", "Adsorption of NHx on bare NiSi(010), in the setting Pnma, whose b is the shortest axis, changing the number of H", "Adsorption of N on bare silicides and aluminides, changing the compound"], "definition": "The energy of the slab with one adsorbate, less those of the relaxed clean slab and the free adsorbate, so that a negative one means binding. It has no zero-point, thermal or spin–orbit term.", "slab": "The slab was cut from the bulk crystal, with 5 atomic layers. The lowest 2 are held at the bulk's places. Its cell has 40 Ni and 40 Si, and one adsorbate on one side, which is 0.89 per nm².", "structures": "A value beyond DFT is from single points on r²SCAN+rVV10's lattice and structures, and not at its own minimum. The structure with the adsorbate is the lowest found in which it stays whole, from poses that learned potentials proposed. It is bonded to 2 Ni and 2 Si of the surface.", "methods": {"RPA": "Exact exchange and the RPA's correlation on PBEsol's orbitals, with PAW, cutoffs of 570 eV for the orbitals and 200 eV for the response, and the DFT code's own corrections for that cutoff and for the mesh. It takes the whole slab, without spin, in a cell 20 Å high, with a shifted 2×2 mesh, and the free adsorbate in a box, spin-polarised, with 3 unpaired electrons. The slab has Fermi–Dirac smearing of 0.1 eV.", "the functionals": "Plane-wave PAW DFT, with a dipole correction and Gaussian smearing of 0.2 eV, extrapolated to none. r²SCAN+rVV10 relaxed the slabs at a cutoff of 570 eV with a shifted 2×2 mesh, and their energies are single points with a shifted 3×3 mesh. rev-vdW-DF2, vdW-DF2 and RPBE each relaxed the lowest structure and its references again, with no search of its own (so a looser form may be lower in it) and with the slab scaled to its own lattice, at 510 eV (570 for vdW-DF2). The free adsorbate is in a box, at Γ with 0.01 eV of smearing. The DFT code's cutoffs are the middle of a smooth edge, and its single points have its search for lower electronic states. The slab's runs have no spin, and that with the adsorbate was tested for a magnetic state."}, "known_errors": {"beyond DFT": "This sort of face and adsorbate is unchecked against measurements. In tests of convergence alone, a finer mesh or a higher response cutoff moved the RPA by 0.01 eV (1%) on average.", "the functionals": "This sort of face wasn't checked against measurements. On others r²SCAN+rVV10 mostly bound small adsorbates too strongly, with mean errors of 23% for atoms, radicals and CO on bare metals, 31% for other molecules there and 41% on bare conducting compounds. Against the RPA on its own structures, on Cu, Ru, Mo and TiN, r²SCAN+rVV10 bound molecules more strongly by 0.42 eV on average (44%, in 38 cases), and atoms and radicals by 0.45 eV (12%, in 17). rev-vdW-DF2 did so by 21% and 13%. In 70 random cases, two searches that were at least as thorough as this one differed by over 0.05 eV in five (by up to 1.2 eV, or about 50%), and in a sixth only one of them found a minimum with the molecule whole. So a lower structure is missed in a few per cent or more. In 25 cases, 1.3 to 2 times the area moved the energy by 0.02 eV on average (1%), and 0.19 at most. On ten metallic faces two more held layers moved CO's and O's energies by 0.06 eV on average (2%), and by 0.13 at most."}, "notes": ["This five-layer slab takes a (1×2) distortion of up to 0.5 Å, which is calculated and not a measured one, and an adsorbate can change it.", "The energies here count from a higher, metastable form."], "adsorption_energy_eV": {"RPA": -5.62, "r²SCAN+rVV10": -5.95, "rev-vdW-DF2": -6.22, "vdW-DF2": -5.8, "RPBE": -5.46}, "agreement": "All the methods agree on the sign.", "structure": {"about": "In Å, from the slab's nearest atom, with z along the outward normal.", "cell_ang": [[10.179, 0.0, 0.0], [0.0, 11.095, 0.0], [0.0, 0.0, 24.0]], "adsorbate": ["N -1.65 0.33 0.40"], "nearest_atoms_of_the_slab": ["Si 0.00 0.00 0.00", "Si -2.60 1.72 -0.07", "Ni -1.87 -1.55 -0.17", "Ni -1.73 0.48 -1.85", "Si -3.42 -1.06 -1.77", "Si -0.83 2.63 -1.78", "Ni 0.83 1.13 -1.82", "Ni -4.26 1.11 -1.74", "Ni 0.68 -2.16 -0.21", "Ni -1.84 3.85 -0.26", "Si -5.21 -0.11 -0.09", "Ni 0.72 3.16 -0.23", "Ni -4.43 -2.24 -0.19", "Si -0.88 -2.86 -1.69"]}, "run_times": ["the RPA on PBEsol's orbitals, in the DFT code (81 atoms): 166 s on one H100.", "the RPA on PBEsol's orbitals, in the DFT code (80 atoms): 152 s on one H200.", "the RPA on PBEsol's orbitals, for the free adsorbate, in the DFT code (1 atoms): 12 s on one H200."]}